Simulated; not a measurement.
{"formula": "HfRuGe2", "space_group": "Pbam", "property": "Mössbauer parameters", "of": {"nucleus": "99Ru"}, "method": {"name": "r²SCAN", "program": "dft", "known_error": "In our tests its isomer shifts missed 11 measured ones by 0.06 mm/s on average, of a range of 1.9."}, "notes": ["The parameters are for atoms at rest. Velocities are for the γ ray of 89.4 keV. The coupling is eQVzz, for the excited level's tabulated quadrupole moment Q of +231 mb (Stone, IAEA, INDC(NDS)-0833, 2021). A site's number counts its element's sites in the structure's order.", "The isomer shift is against Ru metal, from the density at the nucleus by a straight line that is fitted to the measured shifts of 11 sites. Four of those are complex ions, which we calculated in salts of our own choice. We haven't compared this nucleus's calculated couplings with measured ones.", "Spin–orbit coupling is left out, which can move the gradients at and beside Hf. In our tests it moved some heavy elements' by next to nothing, and Bi's in Bi₂Se₃ by over half.", "Where the asymmetry is near 1, the signs and Vzz's axis say little."], "values": {"sites": {"Ru1": {"isomer_shift_mm_per_s": -0.48, "quadrupole_coupling_mm_per_s": 0.2, "Vzz_1e21_V_per_m2": 2.52, "asymmetry": 0.84, "Vzz_axis": "at 69° to its shortest bond (to Ge)"}, "Ru2": {"isomer_shift_mm_per_s": -0.47, "quadrupole_coupling_mm_per_s": -0.25, "Vzz_1e21_V_per_m2": -3.26, "asymmetry": 0.33, "Vzz_axis": "at 52° to its shortest bond (to Ge)"}}, "mean_isomer_shift_mm_per_s": -0.47}, "structure": {"cell": {"a": 9.253, "b": 10.393, "c": 8.041}, "sites": [["Hf", "4g", 0.1638, 0.1792, 0], ["Hf", "8i", 0.176, 0.4493, 0.2388], ["Ru", "4e", 0, 0, 0.2457], ["Ru", "8i", 0.0918, 0.7393, 0.2531], ["Ge", "4g", 0.0395, 0.6147, 0], ["Ge", "4g", 0.131, 0.896, 0], ["Ge", "4h", 0.0353, 0.6137, 0.5], ["Ge", "4h", 0.1332, 0.9018, 0.5], ["Ge", "8i", 0.1584, 0.1805, 0.3473]], "relaxed_in": "r²SCAN", "starting_structure": "a calculated one from the Materials Project"}, "ground_state": {"method": "r²SCAN", "program": "dft", "energy_above_hull_meV_per_atom": 35, "magnetic_order": "none"}, "notes_on_the_results": {"notes": ["By Löwdin's projections, Ru1's d orbitals hold 7.46 electrons, and dxy + dx²−y² − (dxz + dyz)/2 − dz² is +0.12, with z along the axis of Vzz; Ru2's d orbitals hold 7.49 electrons, and dxy + dx²−y² − (dxz + dyz)/2 − dz² is −0.16, with z along the axis of Vzz. These counts move charge from anions to cations, so they compare only between sites with like neighbours, and to about 0.03 electron. A positive imbalance makes Vzz more positive, but uneven p orbitals, which aren't counted, often outweigh it."]}, "run_times": {"this_property": ["r²SCAN single point with electric field gradients, 2 runs (48 atoms): 73 s (72 k-points) and 74 s (150 k-points) on 16 vCPUs.", "r²SCAN single point (48 atoms, 120 k-points): 1.8 min on 16 vCPUs (AMD EPYC).", "Together these used 68 vCPU-minutes."]}}